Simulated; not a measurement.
{"formula": "C24H36N10Ni", "space_group": "P-1", "property": "orbital make-up of the electronic states", "method": {"name": "r²SCAN+rVV10, with Löwdin's projections of the states", "program": "our DFT code", "known_error": "In our tests on 61 crystals, our DFT code and VASP agreed within 0.05 eV on a centre and 1 point on a share nine times in ten, but another choice of orbitals often changes a share by 10 to 60% of itself, and typically moves a centre by 0.1 eV, or by 0.3 for an early metal's d and 0.7 for a metal's p."}, "notes": ["Our DFT code projects the states on free atoms' orbitals, made orthogonal by Löwdin's method, and our own script averages over energy, so counts and shares are approximate.", "A shell's centre is the mean energy of the middle 80% of its filled states, over all its element's atoms, and its marks are the means around their 10% and 90% points. Its count includes its share of the bonds, so a formally empty shell has one too.", "Energies are from the valence-band top, and states are counted down to −12 eV. A shell may have gaps between its marks, so its centre is a mean and needn't be a level. Weight in a distant band can pull a mark far out, and the centre too.", "The shares of the highest filled and the lowest empty state are means over any states that are degenerate with them. Those within 0.3 eV can differ, since a flatter band nearby can outweigh that state.", "The rest of the states lies in shells that aren't named, such as most elements' outer s, or in no orbital, as between the atoms. Most metals' empty p shells aren't projected on, so their neighbours' counts and shares take in part of that weight.", "The remaining notes are on the crystal's structure and ground state.", "In a crystal of molecules, the gap in r²SCAN+rVV10 was typically 35 to 45% narrower than by G₀W₀ in our tests."], "caution": "Some of these results are doubtful; see the notes after them.", "values": {"filled_shells": {"Ni 3d": {"electrons_per_atom": 8.5, "centre_eV": -0.98, "lower_mark_eV": -4.3, "upper_mark_eV": -0.1}, "C 2p": {"electrons_per_atom": 2.8, "centre_eV": -6.33, "lower_mark_eV": -10.0, "upper_mark_eV": -2.9}, "N 2p": {"electrons_per_atom": 3.5, "centre_eV": -5.12, "lower_mark_eV": -9.7, "upper_mark_eV": -1.2}, "H 1s": {"electrons_per_atom": 0.7, "centre_eV": -6.67, "lower_mark_eV": -10.1, "upper_mark_eV": -4.0}}, "shares_within_0.3_eV_of_the_valence_band_top_percent": {"Ni 3d": 68, "N 2p": 20, "C 2p": 6, "H 1s": 1, "the rest": 4}, "shares_within_0.3_eV_of_the_conduction_band_bottom_percent": {"Ni 3d": 37, "C 2p": 33, "N 2p": 19, "H 1s": 2, "the rest": 9}, "shares_of_the_highest_filled_state_percent": {"Ni 3d": 68, "N 2p": 19, "C 2p": 6, "H 1s": 2, "the rest": 5}, "shares_of_the_lowest_empty_state_percent": {"Ni 3d": 36, "C 2p": 35, "N 2p": 17, "H 1s": 2, "the rest": 10}}, "structure": {"cell": {"a": 5.968, "b": 9.6, "c": 11.131, "alpha": 81.21, "beta": 78.6, "gamma": 76.17}, "sites": [["Ni", "1a", 0, 0, 0], ["C", "2i", 0.0262, 0.3323, 0.6525], ["C", "2i", 0.0402, 0.7808, 0.2656], ["C", "2i", 0.0863, 0.1448, 0.3533], ["C", "2i", 0.1104, 0.0821, 0.7421], ["C", "2i", 0.1636, 0.8323, 0.8039], ["C", "2i", 0.243, 0.3136, 0.5754], ["C", "2i", 0.25, 0.6522, 0.6594], ["C", "2i", 0.2692, 0.4269, 0.0861], ["C", "2i", 0.2918, 0.284, 0.919], ["C", "2i", 0.3261, 0.064, 0.6611], ["C", "2i", 0.3917, 0.1776, 0.58], ["C", "2i", 0.3996, 0.7786, 0.9539], ["N", "2i", 0.0566, 0.9694, 0.8307], ["N", "2i", 0.119, 0.7883, 0.7019], ["N", "2i", 0.3036, 0.8974, 0.0073], ["N", "2i", 0.3075, 0.7359, 0.8669], ["N", "2i", 0.407, 0.3146, 0.0116], ["H", "2i", 0.0383, 0.1146, 0.4523], ["H", "2i", 0.093, 0.5627, 0.3501], ["H", "2i", 0.1098, 0.3947, 0.1381], ["H", "2i", 0.1795, 0.3841, 0.8865], ["H", "2i", 0.2014, 0.2212, 0.342], ["H", "2i", 0.1808, 0.0495, 0.3091], ["H", "2i", 0.2066, 0.7626, 0.2043], ["H", "2i", 0.1856, 0.5599, 0.7128], ["H", "2i", 0.2946, 0.4032, 0.5133], ["H", "2i", 0.2332, 0.6541, 0.5632], ["H", "2i", 0.1824, 0.2043, 0.9553], ["H", "2i", 0.2198, 0.5258, 0.0254], ["H", "2i", 0.3726, 0.4463, 0.1494], ["H", "2i", 0.3915, 0.919, 0.0688], ["H", "2i", 0.4165, 0.2443, 0.8393], ["H", "2i", 0.4335, 0.6372, 0.6671], ["H", "2i", 0.4455, 0.9595, 0.6652], ["H", "2i", 0.5616, 0.1592, 0.5209]], "relaxed_in": "r²SCAN+rVV10", "starting_structure": "a measured one from the Crystallography Open Database"}, "ground_state": {"method": "r²SCAN+rVV10", "program": "our DFT code", "energy_above_hull_meV_per_atom": 159, "magnetic_order": "none"}, "notes_on_the_results": {"notes": ["What a shell has below the lowest energy that is counted, as in the 2s bands of N, O and F, is left out, so its count can be short. That limit may run through a band here, so the marks and centres of C 2p and H 1s may depend on it.", "The remaining notes are on the crystal's structure and ground state.", "Its volume ends 6% smaller than in the measured structure from which it began. The calculation leaves out thermal and zero-point expansion."]}, "run_times": {"this_property": ["Our DFT code, r²SCAN+rVV10 single point with density of states (71 atoms, 45 k-points, 300-point k-mesh for the density of states): 1.7 min on 16 vCPUs (AMD EPYC)."]}}